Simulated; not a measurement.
{"formula": "BiCmI6", "space_group": "C2", "property": "band gap", "method": {"name": "HSE06, without phonons or spin–orbit coupling, but for the values that name the coupling", "program": "dft", "known_error": "We have no test on such magnets, and in our tests on four magnetic dioxides of actinides HSE06 missed the measured gap by 0.3 eV on average."}, "notes": ["The least direct gap is taken within one spin.", "HSE06's band edges were sought on its k-mesh, at points where the ground state's bands lie at or near their edges, and where its own levels pointed to a narrower gap. So a place that symmetry doesn't fix is usually taken from those bands, and is only rough.", "That is with the moments along c, and is only an estimate, since a magnet's band edges may be other states in the two methods.", "Coordinates of k are in the reciprocal axes of the conventional cell.", "The remaining notes are on the crystal's structure and ground state.", "Nearly all the compounds of Cm from which the hull is built are copies of like elements' compounds, so a missing competing phase is likelier than usual.", "r²SCAN+rVV10 can choose the wrong magnetic order, or give one to a crystal that really has none."], "caution": "The crystal's structure or ground state is in some doubt; see the notes after the results.", "values": {"band_gap_eV": 3.41, "gap_type": "between opposite spins", "valence_top_at": "near k = (0.25, 0, −0.06)", "conduction_bottom_at": "zone-boundary point k = (0.5, 0.5, −0.5)", "least_direct_gap_eV": 3.62, "least_direct_gap_at": "zone-boundary point k = (0, 1, 0)", "band_gap_with_spin_orbit_eV": 2.65}, "structure": {"cell": {"a": 7.597, "b": 13.149, "c": 7.433, "beta": 109.73}, "sites": [["Bi", "2a", 0, 0, 0], ["Cm", "2a", 0, 0.3333, 0], ["I", "4c", 0.246, 0.1669, 0.2577], ["I", "4c", 0.2482, 0.3348, 0.7461], ["I", "4c", 0.2482, 0.9984, 0.7463]], "relaxed_in": "r²SCAN+rVV10", "starting_structure": "a guess, made by putting other elements into another crystal's structure, with its cell estimated from like compounds, by learned potentials and a fit to DFT's volumes"}, "ground_state": {"method": "r²SCAN+rVV10", "program": "dft", "energy_above_hull_meV_per_atom": 9, "band_gap_eV": 2.66, "band_gap_with_spin_orbit_eV": 1.89, "magnetic_order": "ferromagnetic", "kind_of_order_is_decided_in_this_method": false}, "notes_on_the_results": {"notes": ["The valence top is in the majority spin, and the conduction bottom in the other.", "The gap with spin–orbit coupling is HSE06's, less the 0.76 eV that the coupling takes from the gap in r²SCAN+rVV10 on this structure.", "The remaining notes are on the crystal's structure and ground state.", "The magnetic order is undecided, since the lowest states are too close to rank with confidence. The spins lie 7.4 Å or more apart and hardly couple, so they would be paramagnetic at all but the lowest temperatures.", "The gap depends on the order: in r²SCAN+rVV10 and on the same k-points, another state, with opposed spins and no net moment, has a gap that is 0.11 eV wider."]}, "run_times": {"this_property": ["HSE06 single point with band energies (8 atoms, 3×3×3 k-mesh, bands at 10 k-points, spin-polarised): 8.6 min on 16 vCPUs (AMD EPYC)."]}}